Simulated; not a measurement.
{"formula": "NbCoAs", "space_group": "Pnma", "property": "surface energy and work function", "of": {"face": "(1 0 0)", "termination": "Nb, with Co at 0.80 Å beneath it as cut"}, "method": {"name": "r²SCAN on a slab", "program": "dft", "known_error": "In our r²SCAN tests on four faces of Fe and Ni, work functions were 0.25 to 1.0 eV too low, and Fe's mean surface energy matched measurement; other magnets' are untested."}, "notes": ["The slab was started in the crystal's magnetic order, and no other was tried at the face.", "The surface stress is rough: in our test on one face of a metal, it went from 0.8 to 1.9 N/m with the mesh and the thickness.", "The moments are sizes, for each element's outermost atoms, however deep those lie. Each is within a sphere whose radius is about 0.4 of its atom's shortest bond, so a change in that bond at the face changes the value by that alone.", "The cut breaks 22.6 Nb–Co (2.84 to 2.90 Å), 15.1 Nb–As (2.67 Å), 15.1 Nb–Nb (3.08 to 3.35 Å), 7.5 Co–As (2.34 Å) and 7.5 Co–Co (2.78 Å) bonds per nm², for the two new faces together.", "The slab is bare and stoichiometric. A learned potential (PET-OMat) chose its cut and starting positions, from which r²SCAN relaxed it. A reconstruction may have been missed, and no other thickness was tried.", "The remaining notes are on the crystal's structure and ground state.", "r²SCAN puts the magnetic metals Cr, Fe and Co too low in energy beside many of their compounds, so one that has been made can seem unstable, most of all where that element is among its competing phases.", "r²SCAN can give a metal moments that are too large, or that the real one lacks, and can choose the wrong order."], "caution": "Some of these results are doubtful; see the notes after them.", "structure": {"cell": {"a": 6.302, "b": 3.715, "c": 7.139}, "sites": [["Nb", "4c", 0.02, 0.25, 0.1712], ["Co", "4c", 0.1462, 0.25, 0.5659], ["As", "4c", 0.28, 0.25, 0.8793]], "relaxed_in": "r²SCAN", "starting_structure": "a calculated one from the Materials Project", "slab": {"atoms": 48, "thickness_A": 12.6, "surface_cell": {"a": 7.14, "b": 7.43, "gamma": 90.0}}}, "values": {"surface_energy_J_per_m2": 1.89, "work_function_eV": 3.92, "tensile_surface_stress_averaged_over_directions_N_per_m": -0.6, "outer_atoms_move_out_from_slab_middle_A": {"Nb": -0.58}, "moment_within_spheres_of_topmost_atoms_μB": {"Co": 0.96}, "their_moment_within_spheres_in_the_crystal_μB": {"Co": 0.84}}, "ground_state": {"method": "r²SCAN", "program": "dft", "energy_above_hull_meV_per_atom": 32, "magnetic_order": "ferromagnetic"}, "notes_on_the_results": {"notes": ["Relaxing doubles the face's cell.", "It moves As atoms by up to 1.6 Å, so the values are of a face that has rearranged, and may no longer end as it was cut."]}, "run_times": {"this_property": ["The learned potential PET-OMat, first guess at the structure, which DFT may not use (12 atoms): 9 s on 4 vCPUs (AMD EPYC).", "The learned potential PET-OMat, screening and relaxations of candidate slabs, 3 runs (at most 96 atoms): from 61 s (1 face) to 4.6 min (13 faces) on 16 vCPUs (AMD EPYC), summing to 6.7 min.", "r²SCAN relaxation in a fixed cell, 4 runs (spin-polarised, cell with vacuum, 6 steps): from 87 s (24 atoms, 60 k-points) to 5.0 min (48 atoms, 30 k-points) on 16 vCPUs (AMD EPYC), summing to 14 min.", "r²SCAN single point, 7 runs (spin-polarised): from 33 s (12 atoms, 1,350 k-points) to 5.7 min (60 atoms, 48 k-points, cell with vacuum) on 16 vCPUs (AMD EPYC), summing to 16 min.", "Together these used 9.6 vCPU-hours.", "These runs were for 4 cuts of its faces together."]}}